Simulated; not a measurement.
{"formula": "TaRu2", "space_group": "Pnma", "property": "orbital make-up of the electronic states", "method": {"name": "r²SCAN, with Löwdin's projections of the states", "program": "our DFT code", "known_error": "In our tests on 61 crystals, our DFT code and VASP agreed within 0.05 eV on a centre and 1 point on a share nine times in ten, but another choice of orbitals often changes a share by 10 to 60% of itself, and typically moves a centre by 0.1 eV, or by 0.3 for an early metal's d and 0.7 for a metal's p."}, "notes": ["Our DFT code projects the states on free atoms' orbitals, made orthogonal by Löwdin's method, and our own script averages over energy, so counts and shares are approximate.", "A shell's centre is the mean energy of the middle 80% of its filled states, over all its element's atoms, and its marks are the means around their 10% and 90% points. Its count includes its share of the bonds, so a formally empty shell has one too.", "Energies are from the Fermi level, and states are counted down to −12 eV, or −17 for Ta 5d. A shell may have gaps between its marks, so its centre is a mean and needn't be a level. Weight in a distant band can pull a mark far out, and the centre too.", "Densities of states are of both spins, and are converged to about 5%, except beside narrow peaks and in dips. Those at the Fermi level are averaged over about 0.1 eV, so beside a steep edge they take in its tail.", "The rest of the states lies in shells that aren't named, such as most elements' outer s, or in no orbital, as between the atoms. Most metals' empty p shells aren't projected on, so their neighbours' counts and shares take in part of that weight.", "These states are calculated without spin–orbit coupling, which would split Ta 5d."], "structure": {"cell": {"a": 5.366, "b": 4.224, "c": 7.952}, "sites": [["Ta", "4c", 0.1799, 0.25, 0.1042], ["Ru", "4c", 0.0468, 0.25, 0.7726], ["Ru", "4c", 0.1705, 0.25, 0.4394]], "relaxed_in": "r²SCAN", "starting_structure": "a calculated one from the Alexandria database"}, "values": {"filled_shells": {"Ta 5d": {"electrons_per_atom": 3.7, "centre_eV": -3.11, "lower_mark_eV": -5.1, "upper_mark_eV": -0.9}, "Ru 4d": {"electrons_per_atom": 7.3, "centre_eV": -2.7, "lower_mark_eV": -4.9, "upper_mark_eV": -0.7}}, "states_at_the_fermi_level_per_eV_per_atom": 0.62, "mean_states_per_eV_per_atom_in_ranges_from_the_fermi_level": {"−1.5 to 0 eV": 1.11, "−0.3 to 0 eV": 0.77, "0 to 0.3 eV": 0.59, "0 to 1.5 eV": 0.57}, "shares_at_the_fermi_level_percent": {"Ru 4d": 73, "Ta 5d": 15, "the rest": 11}, "states_at_the_fermi_level_per_eV_per_atom_of_its_element": {"Ta 5d": 0.28, "Ru 4d": 0.68}}, "ground_state": {"method": "r²SCAN", "program": "our DFT code", "energy_above_hull_meV_per_atom": 41, "magnetic_order": "none"}, "notes_on_the_results": {"notes": ["Within 1.5 eV of the Fermi level the density of states, per eV and atom and averaged over about 0.1 eV, is highest (1.29) at −0.65 eV. Within 1.5 eV of the Fermi level it is lowest (0.33) at +0.60 eV."]}, "run_times": {"this_property": ["Our DFT code, r²SCAN single point with density of states (12 atoms, 315 k-points, 1,728-point k-mesh for the density of states): 34 s on 16 vCPUs (AMD EPYC)."]}}